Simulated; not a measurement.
{"formula": "Sr3BiS4", "space_group": "I4/mmm", "property": "orbital make-up of the electronic states", "method": {"name": "r²SCAN+rVV10, with Löwdin's projections of the states", "program": "our DFT code", "known_error": "In our tests on 61 crystals, our DFT code and VASP agreed within 0.05 eV on a centre and 1 point on a share nine times in ten, but another choice of orbitals often changes a share by 10 to 60% of itself, and typically moves a centre by 0.1 eV, or by 0.3 for an early metal's d and 0.7 for a metal's p."}, "notes": ["Our DFT code projects the states on free atoms' orbitals, made orthogonal by Löwdin's method, and our own script averages over energy, so counts and shares are approximate.", "A shell's centre is the mean energy of the middle 80% of its filled states, over all its element's atoms, and its marks are the means around their 10% and 90% points. Its count includes its share of the bonds, so a formally empty shell has one too.", "Energies are from the Fermi level, and states are counted down to −17 eV. A shell may have gaps between its marks, so its centre is a mean and needn't be a level. Weight in a distant band can pull a mark far out, and the centre too.", "Densities of states are of both spins, and are converged to about 5%, except beside narrow peaks and in dips. Those at the Fermi level are averaged over about 0.1 eV, so beside a steep edge they take in its tail.", "The rest of the states lies in shells that aren't named, such as most elements' outer s, or in no orbital, as between the atoms. Most metals' empty p shells aren't projected on, so their neighbours' counts and shares take in part of that weight.", "The empty d shell of Sr is projected on for the shares, and not for the counts.", "The d shell of Sr is wide enough to take in part of the neighbours' states, so its weight at the Fermi level can be too high.", "These states are calculated without spin–orbit coupling, which would split Bi 6p."], "values": {"filled_shells": {"Bi 6s": {"electrons_per_atom": 2.0, "centre_eV": -11.6, "lower_mark_eV": -14.4, "upper_mark_eV": -6.6}, "Bi 6p": {"electrons_per_atom": 2.6, "centre_eV": null, "lower_mark_eV": null, "upper_mark_eV": -0.3}, "S 3p": {"electrons_per_atom": 5.2, "centre_eV": -4.05, "lower_mark_eV": -5.3, "upper_mark_eV": -3.3}}, "states_at_the_fermi_level_per_eV_per_atom": 0.12, "mean_states_per_eV_per_atom_in_ranges_from_the_fermi_level": {"−1.5 to 0 eV": 0.083, "−0.3 to 0 eV": 0.14, "0 to 0.3 eV": 0.12, "0 to 1.5 eV": 0.43}, "shares_at_the_fermi_level_percent": {"Bi 6p": 69, "S 3p": 19, "Sr 4d": 2, "Bi 6s": 1, "the rest": 9}, "states_at_the_fermi_level_per_eV_per_atom_of_its_element": {"Sr 4d": 0.005, "Bi 6s": 0.009, "Bi 6p": 0.65, "S 3p": 0.045}}, "structure": {"cell": {"a": 6.034, "c": 11.823}, "sites": [["Sr", "2a", 0, 0, 0], ["Sr", "4d", 0, 0.5, 0.25], ["Bi", "2b", 0, 0, 0.5], ["S", "4c", 0, 0.5, 0], ["S", "4e", 0, 0, 0.2535]], "relaxed_in": "r²SCAN+rVV10", "starting_structure": "a calculated one from the Alexandria database"}, "ground_state": {"method": "r²SCAN+rVV10", "program": "our DFT code", "energy_above_hull_meV_per_atom": 94, "magnetic_order": "none"}, "notes_on_the_results": {"notes": ["Part of Bi 6p lies far down, among the s bands, which pull its lower mark down to −9.4 eV, and can pull its centre too, which comes out at −3.99 eV, so neither is given as a value.", "Within 1.5 eV of the Fermi level the density of states, per eV and atom and averaged over about 0.1 eV, is highest (0.81) at +1.00 eV. Unaveraged, it is under 0.002, as in a gap or a very light band, from about −2.66 to −1.01 eV."]}, "run_times": {"this_property": ["Our DFT code, r²SCAN+rVV10 single point with density of states, 2 runs (8 atoms, 7×7×7 k-mesh, 12×12×12 k-mesh for the density of states): 22 to 26 s each on 16 vCPUs (Intel Xeon).", "Of these, the runs added for the analysis of the shells (methods run: r²SCAN+rVV10) used 6.9 vCPU-minutes.", "Of these, the runs added for the analysis of the Fermi level (methods run: r²SCAN+rVV10) used 5.9 vCPU-minutes.", "A calculation may also rest on runs that weren't added for it."]}}